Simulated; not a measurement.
{"formula": "Pu2ICl3", "space_group": "C2/m", "property": "electric field gradients and quadrupole couplings", "method": {"name": "r²SCAN+U (U = 1 eV on Pu)", "program": "dft", "known_error": "In our tests on 74 crystals, none a known magnet or with a U, 83 quadrupole couplings lay typically 10% from the measured ones, but small ones can be far off, and in four salts with nearly degenerate d orbitals Fe's Mössbauer splittings were mostly 1.6 to 3 times too large."}, "notes": ["The gradients are for atoms at rest. Vzz is the tensor's principal value of largest size. A coupling is the size of eQVzz/h, for the isotope's tabulated quadrupole moment Q (Stone, IAEA, INDC(NDS)-0833, 2021). A site's number counts its element's sites in the structure's order.", "Spin–orbit coupling is left out, which can move the gradients at and beside Pu and I. In our tests it moved some heavy elements' by next to nothing, and Bi's in Bi₂Se₃ by over half.", "The gradients are those of the magnetic state, whose order, uneven filling of the orbitals or slight distortion can give a site a gradient or an asymmetry that the structure's symmetry forbids. Where it makes a site's atoms differ, the largest is given. An NQR line leaves out the hyperfine field of that order, which would split it.", "The remaining notes are on the crystal's structure and ground state.", "In our tests, r²SCAN+U put plutonium's dihalides, Pu₂Cl₅ and Pu₂Br₅ 40 to 110 meV per atom below mixtures of the metal and the trihalide. That is doubtful, since a study of the phase diagram of Pu and PuCl₃ found no lower chloride (Los Alamos report LADC-5728).", "The ground state's two gaps alone don't show whether spin–orbit coupling has inverted the bands.", "With spin–orbit coupling a gap in r²SCAN+U is usually too narrow, unless the bands are inverted, so it needn't be nearer the real one than the gap without.", "r²SCAN+U can choose the wrong magnetic order, or give one to a crystal that really has none."], "caution": "Some of these results are doubtful; see the notes after them.", "values": {"sites": {"Pu1": {"Vzz_1e21_V_per_m2": null}, "Pu2": {"Vzz_1e21_V_per_m2": null}, "I": {"Vzz_1e21_V_per_m2": 7.35, "asymmetry": 0.09, "isotope": "127I", "quadrupole_coupling_size_MHz": 122, "highest_NQR_line_MHz": 36.6}, "Cl1": {"Vzz_1e21_V_per_m2": -1.46, "asymmetry": 0.33, "Vzz_axis": "at 62° to its shortest bond (to Pu)", "isotope": "35Cl", "quadrupole_coupling_size_MHz": 2.89, "highest_NQR_line_MHz": 1.47}, "Cl2": {"Vzz_1e21_V_per_m2": -2.53, "asymmetry": 0.27, "Vzz_axis": "at 60° to its shortest bond (to Pu)", "isotope": "35Cl", "quadrupole_coupling_size_MHz": 5.0, "highest_NQR_line_MHz": 2.53}, "Cl3": {"Vzz_1e21_V_per_m2": -2.32, "asymmetry": 0.2, "Vzz_axis": "at 54° to its shortest bond (to Pu)", "isotope": "35Cl", "quadrupole_coupling_size_MHz": 4.58, "highest_NQR_line_MHz": 2.31}}}, "structure": {"cell": {"a": 18.074, "b": 4.476, "c": 14.282, "beta": 126.11}, "sites": [["Pu", "4i", 0.1227, 0, 0.4417], ["Pu", "4i", 0.363, 0, 0.1431], ["I", "4i", 0.1025, 0, 0.6697], ["Cl", "4i", 0.1652, 0, 0.0005], ["Cl", "4i", 0.2681, 0, 0.4133], ["Cl", "4i", 0.4432, 0, 0.7219]], "relaxed_in": "r²SCAN+U (U = 1 eV on Pu)", "starting_structure": "a calculated one from the Alexandria database"}, "ground_state": {"method": "r²SCAN+U", "program": "dft", "energy_above_hull_meV_per_atom": 32, "magnetic_order": "ferromagnetic"}, "notes_on_the_results": {"notes": ["In 10²¹ V/m², Vzz comes out as +7.81 (asymmetry 0.51) at Pu1 and +14.4 (asymmetry 0.38) at Pu2. That isn't given as a value, since the f shell may be partly filled, and this calculation can't be relied on for which of its orbitals are filled.", "By Löwdin's projections, Cl1's p orbital along the axis of Vzz holds 1.82 electrons, and the two across it 1.78 each on average; Cl2's p orbital along the axis of Vzz holds 1.83 electrons, and the two across it 1.78 each on average; Cl3's p orbital along the axis of Vzz holds 1.83 electrons, and the two across it 1.78 each on average. These counts move charge from anions to cations, so they compare only between sites with like neighbours, and to about 0.03 electron. In our tests an imbalance of under 0.2 electron followed the gradient poorly.", "The remaining notes are on the crystal's structure and ground state.", "The lowest calculated mixture of competing phases rests on the fitted energy of Pu, with which that metal's compounds can be off by 1 eV for each of its atoms. Alloys and other metal-rich compounds of Pu are left out in r²SCAN+U, and one of them might lower the mixture.", "The ground state's moments on plutonium are the spins alone, without the orbital moments that spin–orbit coupling brings. The real moments on plutonium, and their order, may be quite different, or they may vanish.", "The electrons with a U may settle in several states, and this is the lowest that a search found in this cell."]}, "run_times": {"this_property": ["r²SCAN+U single point with electric field gradients (12 atoms, 80 k-points, spin-polarised): 50 s on 16 vCPUs (AMD EPYC).", "r²SCAN+U single point (12 atoms, 80 k-points, spin-polarised): 80 s on 16 vCPUs (Intel Xeon).", "Together these used 35 vCPU-minutes."]}}